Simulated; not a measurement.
{"formula": "HfZr3", "space_group": "Imm2", "property": "optical response and colour of a metal", "method": {"name": "r²SCAN", "program": "dft", "known_error": "In our tests on 21 metals, its reflectance near 633 nm missed the measured one by 4 percentage points in the median, but by 19 to 28 in copper, TiN and AuAl₂, and in an earlier test by 38 in VN."}, "notes": ["The spectrum is that of independent particles, without local fields or spin–orbit coupling. The free electrons' damping isn't calculated, but taken as 0.1 eV. The transitions between bands are smeared by 0.1 eV, and their lifetimes, which would smooth peaks and dips, are left out.", "A reflectance is a flat surface's at normal incidence, and the colour is that of its mirror reflection in daylight. They and ε are means over polarisations. The film is free-standing and has that mean ε, and the sunlight is AM1.5G. The sphere is far smaller than the wavelength, and a value for a range is a mean over photon energy. The dip is the lowest clear local minimum from 390 to 750 nm, and its place is only rough.", "The lowest plasmon is taken as the first energy at which ε₁ rises through zero with an ε₂ under 2, or under 5 if that zero is sharp. The strongest peak of energy loss can lie far higher. Over 8 eV ε₁ often grazes zero, so the plasmon can be many eV wide, and another zero could have counted. Its energy hasn't been tested against measurement."], "structure": {"cell": {"a": 3.233, "b": 10.249, "c": 5.605}, "sites": [["Hf", "2a", 0, 0, 0], ["Zr", "2b", 0, 0.5, 0.0023], ["Zr", "4d", 0, 0.2513, 0.6684]], "relaxed_in": "r²SCAN", "starting_structure": "a calculated one from the Alexandria database"}, "values": {"unscreened_plasma_energy_of_free_electrons_eV": 3.95, "polarisation_of_plasmon_and_onset": "none, as they are those of the mean ε", "lowest_plasmon_eV": 8.09, "interband_onset_eV": null, "reflectance_percent": {"450 nm": 60, "550 nm": 64, "633 nm": 62, "650 nm": 61}, "permittivity_at_633_nm": {"ε1": -3.1, "ε2": 31}, "dip_in_reflectance": {"wavelength_nm": 740, "reflectance_percent": 59}, "interband_ε2": {"0.5 eV": 30, "0.75 eV": 56, "1 eV": 41, "1.25 eV": 34, "1.5 eV": 37, "2 eV": 29, "3 eV": 18, "5 eV": 8.5}, "plasmonic_quality_−ε1/ε2_at_633_nm": 0.1, "colour_CIELAB": {"L*": 84, "a*": -2, "b*": 2, "C*": 3}, "sunlight_absorbed_by_an_opaque_piece_percent": 38, "daylight_through_a_10_nm_film_percent": 15, "width_of_hyperbolic_range_eV": 0.0, "absorption_of_a_small_sphere_in_water_um2_per_um3": {"400 to 700 nm": 11, "700 to 1350 nm": 3.8}, "mean_interband_ε2_from_800_to_2500_nm": 41}, "ground_state": {"method": "r²SCAN", "program": "dft", "energy_above_hull_meV_per_atom": 35, "magnetic_order": "none"}, "notes_on_the_results": {"notes": ["The free electrons' plasma energy is 3.95 eV (3.9 along a, 4.0 along b and 3.9 along c). The mean ε₁ first rises through zero at 0.52 eV, but with an ε₂ of 42 that is too damped to count as a plasmon. The lowest zero that is sharp, or has little loss, is the plasmon at 8.09 eV.", "Up to 8 eV, the mean ε₂ of the transitions between bands has a local peak of 58 at 0.8 eV. It is already over 1 at 0.3 eV, the lowest energy that is looked at, so no onset is given. A clear window, in which it stays under 1 just above the plasmon, is looked for only where the plasmon lies under 5 eV.", "At 633 nm, by axis, ε is 6.6 + 26i along a, −23 + 38i along b and 6.7 + 27i along c. Depending on the polarisation, it reflects 55% along a, 75% along b and 55% along c, a contrast of 20 points.", "The absorption of a small sphere of it in water has no strong, clear peak between 0.5 and 5 eV, but rises to 63 μm² per μm³ by 5 eV. The sphere's plasmon needs ε₁ near −3.5 and a small ε₂.", "From 1.69 eV to 2.29 eV, ε₁ is negative for one polarisation and positive for another, and that is the widest of several such stretches. But to count as hyperbolic it has to be larger in size than ε₂ in both, and no such range is 0.05 eV wide. Within that stretch it comes nearest at 1.83 eV, where ε is 6.7 + 26i along a, −15 + 51i along b and 7.3 + 26i along c."]}, "run_times": {"this_property": ["r²SCAN single point with independent-particle optics (4 atoms, 648 k-points, 324-point k-mesh for the optics, 80 bands, k·p interpolation between the k-points): 80 s on 4 vCPUs (Intel Xeon)."]}}